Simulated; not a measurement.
{"material": "amorphous B₄₁Si₄₀Ti₁₉ oxide", "nominal_atomic_percent": {"B": 14.67, "O": 64.22, "Si": 14.31, "Ti": 6.8}, "how_its_cells_were_made": "The learned potential PET-MAD-S 1.6 cooled 6 melts of about 100 atoms (starting temperature 4200 to 4300 K) at 110 to 120 K/ps, with its pressure corrected to DFT's, to 45% of their starting temperature, and then to 300 K in a few ps. VASP, in r²SCAN+rVV10 without spin, then relaxed each glass's atoms and volume at 0 K. Springs kept the hot anions from pairing. So fast a quench leaves more disorder than a real glass has, and the composition may really crystallise or unmix.", "cell": "Number 2 of 6. One cell's values scatter about the glass's.", "atoms_in_the_cell": {"B": 14, "O": 63, "Si": 14, "Ti": 7}, "structure": {"method": "A learned potential's quench, last relaxed in r²SCAN+rVV10 by our DFT code.", "cubic_cell_side_angstrom": 10.828, "positions_angstrom": {"B": [[9.35, 9.2, 5.04], [5.35, 10.05, 3.8], [3.68, 1.11, 3.63], [4.11, 6.32, 8.22], [0.5, 10.42, 5.26], [4.86, 0.69, 7.61], [10.48, 2.47, 9.91], [3.91, 4.74, 6.31], [7.72, 3.32, 7.44], [3.07, 7.77, 5.46], [4.82, 7.98, 9.82], [9.35, 1.55, 7.95], [5.97, 10.19, 9.45], [1.41, 0.1, 2.96]], "O": [[9.05, 5.52, 9.08], [8.78, 8.1, 8.32], [10.23, 9.84, 5.89], [0.3, 5.56, 0.39], [9.63, 7.9, 4.72], [0.27, 7.27, 9.25], [2.93, 2.46, 1.2], [4.34, 0.04, 4.16], [7.25, 2.52, 1.61], [3.13, 4.71, 2.65], [2.36, 1.11, 3.47], [8.59, 0.55, 2.49], [1.61, 10.7, 6.02], [8.9, 2.64, 7.28], [4.6, 4.09, 5.34], [7.41, 4.77, 0.26], [4.05, 6.9, 5.05], [7.3, 3.65, 8.71], [0.55, 5.57, 3.53], [0.77, 3.43, 2.29], [2.67, 5.14, 0.23], [8.98, 7.43, 0.03], [9.29, 2.81, 3.39], [5.2, 1.54, 6.6], [2.33, 7.07, 1.97], [5.12, 6.83, 2.69], [4.48, 7.3, 0.13], [5.49, 8.86, 4.44], [3.61, 0.15, 7.67], [10.35, 9.74, 9.84], [1.68, 9.34, 8.31], [6.24, 10.37, 2.83], [4.97, 9.33, 9.82], [9.15, 5.15, 4.64], [5.11, 4.08, 1.35], [7.24, 9.99, 9.93], [6.87, 6.64, 4.59], [8.23, 8.89, 1.97], [0.29, 5.98, 6.51], [7.01, 3.68, 6.36], [1.74, 8.73, 0.06], [7.05, 4.65, 2.98], [5.01, 7.26, 8.67], [5.79, 0.41, 8.58], [2.55, 4.66, 6.29], [4.57, 5.42, 7.32], [0.96, 4.31, 8.41], [2.81, 6.36, 8.68], [0.39, 10.65, 3.95], [0.34, 3.5, 5.73], [8.24, 9.77, 4.52], [10.77, 8.09, 1.92], [3.35, 8.69, 6.42], [10.4, 1.64, 8.83], [1.79, 7.69, 4.95], [8.74, 6.44, 2.46], [4.4, 2.3, 3.34], [8.74, 0.34, 7.78], [0.79, 2.46, 10.64], [2.06, 9.66, 2.56], [9.42, 3.23, 10.32], [0.82, 0.73, 1.77], [6.97, 1.92, 4.2]], "Si": [[7.99, 1.96, 2.96], [0.85, 8.85, 9.56], [5.41, 7.27, 4.23], [7.83, 10.05, 2.97], [7.96, 5.79, 3.72], [1.51, 8.49, 1.66], [1.04, 4.55, 6.79], [9.23, 7.7, 1.6], [1.31, 2.17, 1.32], [6.74, 4.03, 1.53], [9.43, 7.04, 9.36], [2.54, 9.94, 7.08], [3.86, 3.34, 2.18], [8.3, 4.28, 9.82]], "Ti": [[8.75, 9.81, 8.97], [1.33, 5.2, 1.79], [1.5, 5.55, 9.68], [10.47, 3.92, 4.09], [5.82, 2.73, 5.4], [0.23, 6.8, 4.92], [3.96, 6.23, 1.46]]}}, "density": {"method": "The volume that VASP's r²SCAN+rVV10 gave after the learned potential's quench.", "known_error": "It was 4% from the measured density (root mean square) in 45 oxide glasses and dense films.", "g_per_cm3": 2.47}, "thermal_conductivity": {"method": "Calculated by the harmonic theory of Allen and Feldman, in r²SCAN+rVV10 without spin, by our plane-wave PAW DFT code. That relaxed the cell's atoms again at its volume, to 0.003 eV/Å, and found its force constants by perturbation theory, at 500 eV and Γ. They were interpolated to 4×4×4 wavevectors, with the long-ranged forces of the Born charges. A mode's diffusivity sums its couplings to the others by the heat flux, and we gave that sum's delta function a Gaussian's standard deviation of 1.6 meV, which is four spacings of the lower half of the modes. The modes have Bose–Einstein statistics, and the structure is frozen at every temperature. Anharmonicity, the long free paths of sound waves, any electrons' heat and a film's interfaces are left out.", "known_error": "It usually reads low, and it failed its check on films. For about 55 bulk oxide glasses at room temperature, it gave a median 0.8 of the measured value, and 0.65 to 1.1 for eight in ten. About a quarter of those were measured as diffusivities, which we multiplied by our own heat capacities. For 19 oxide and nitride films the median was 0.8 too, but that range was 0.5 to 1.6, and it predicted the changes between one laboratory's films no better than assuming none. In–Zn and In–Ga–Zn oxides read 0.45 to 0.75, and no oxide of Hf or Zr could be checked. Other temperatures are nearly unchecked, and the cold values can be much lower still, as Si₃N₄'s was at 100 K.", "at_300_k_w_per_m_k": 0.72, "along_x_y_and_z_at_300_k_w_per_m_k": [0.794, 0.726, 0.64], "by_temperature_w_per_m_k": {"100 K": 0.359, "150 K": 0.493, "200 K": 0.59, "250 K": 0.663, "300 K": 0.72, "400 K": 0.802, "500 K": 0.857, "600 K": 0.894}}, "dielectric_response": {"method": "Perturbation theory in r²SCAN+rVV10 by our DFT code, on a shifted 2×2×2 mesh, with the ions' part from the harmonic modes at Γ. One soft mode can dominate that part in a cell.", "known_error": "These weren't themselves checked against measurements. In 356 oxide cells both constants were a median 2% above those of a method in VASP, whose static constant erred by about 25% against measured oxides. That one was 1.6 to 1.8 times too high for five of nine films with much La or Zr, and only 0.4 to 0.6 of the four highest measured constants, those of Nb₂O₅, SrTa₂O₆, LaLuO₃ and a bismuth borate.", "electronic_dielectric_constant": 2.68, "static_dielectric_constant": 5.93, "mean_born_charges_e": {"B": 2.47, "O": -1.76, "Si": 3.45, "Ti": 3.97}}, "run_times": ["r²SCAN+rVV10 relaxation, perturbation theory with a field and Allen–Feldman sums in our DFT code (98 atoms): 402 s on 16 vCPUs (AMD EPYC)."]}